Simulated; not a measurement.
{"formula": "Zr2CS", "space_group": "P6_3/mmc", "property": "phonon-limited electrical resistivity", "method": {"name": "Harmonic phonons and their coupling to the electrons by linear response in r²SCAN, without spin–orbit coupling, and then the Boltzmann equation, whose result our own script scales to the converged plasma energy", "program": "dft", "known_error": "In our tests it gave 0.35 to 1.6 times the measured resistivities of 37 compounds, and typically 0.85 times."}, "notes": ["The mesh of phonons stands for a supercell 12 Å wide. The electrons' smearing of 0.4 eV, with which the phonons were calculated, can hide a weak charge-density wave. For the sums over the Fermi surface, the phonons and their coupling were interpolated onto a much denser mesh.", "The resistivity that is given without an axis is the inverse of the conductivity's mean over directions, the mean free path is a mean too, and the plasma energy a root mean square.", "The wire is a square one along the best of three directions at right angles, whose walls scatter every electron diffusely. Wires in other directions may differ: in our two tests on cubic metals, they gave up to 7% more in NiAl, and about twice as much in ReO₃.", "In our tests on 20 superconductors, λ in r²SCAN was typically 1.5 times the value inferred from experiment."], "caution": "Some of these results are doubtful; see the notes after them.", "values": {"resistivity_300K_microohm_cm": 16, "resistivity_by_axis_300K_microohm_cm": {"a": 13, "c": 27}, "resistivity_rise_300K_percent_per_K": 0.44, "resistivity_77K_microohm_cm": 1.3, "resistivity_of_8nm_wire_along_best_of_three_axes_300K_microohm_cm": 38, "current_weighted_mean_free_path_300K_nm": 20, "drude_lifetime_300K_fs": 28, "electronic_thermal_conductivity_by_wiedemann_franz_300K_W_per_m_K": 46, "plasma_energy_eV": 3.3, "plasma_energy_by_axis_eV": {"a": 3.6, "c": 2.4}, "root_mean_square_fermi_speed_1e6_m_per_s": 0.62, "states_of_both_spins_at_fermi_level_per_eV_per_atom": 0.17, "electron_phonon_coupling_lambda": 0.16, "transport_electron_phonon_coupling": 0.17, "phonon_energy_below_which_half_of_the_transport_coupling_lies_meV": 28, "phonon_energy_below_which_half_of_the_resistivity_at_77K_lies_meV": 22}, "measured": ["Measured: resistivity 176 μΩ cm (211 MAX phase, hexagonal, ceramic, 99.2% dense, 293.15 K, four-probe)."], "structure": {"cell": {"a": 3.427, "c": 12.2}, "sites": [["Zr", "4f", "1/3", "2/3", 0.6003], ["C", "2a", 0, 0, 0], ["S", "2c", "1/3", "2/3", 0.25]], "relaxed_in": "r²SCAN", "starting_structure": "a measured one from the Crystallography Open Database"}, "ground_state": {"method": "r²SCAN", "program": "dft", "energy_above_hull_meV_per_atom": 0, "magnetic_order": "none"}, "notes_on_the_results": {"notes": ["In μΩ cm, the resistivity is 1207 times the transport coupling, λ_tr, over the square of the plasma energy in eV, times 0.84 for how fully 300 K excites the phonons, and times 1.01 for the rest: the current favours the states that scatter least, and the bands change within kT of the Fermi level. The rise with temperature and the value at 77 K are by Ziman's formula, which at 77 K lay 10 to 80% above the full Boltzmann equation in our tests.", "The mean free path isn't scaled to the converged plasma energy, and its convergence with the mesh for the Fermi surface wasn't checked. With an eighth of the points on the mesh for the Fermi surface, the resistivity comes out 4% lower, and changes by up to 4% along single directions, and the wire's differs by 20%. The full mesh's density of states is within 3% of the converged one. The phonons' own mesh wasn't refined. At q = (0, 0, 0.5) and q = (0.5, 0, 0.5) in the reciprocal axes of the cell that is given, where a distortion would double the primitive cell, the phonons are merely interpolated, so an instability there could be missed."]}, "run_times": {"this_property": ["r²SCAN single point, 2 runs (8 atoms): 5 s (98 k-points) and 10 s (784 k-points) on 4 vCPUs (AMD EPYC).", "r²SCAN relaxation (8 atoms, 363 k-points, 4 steps): 10 s on 4 vCPUs (AMD EPYC).", "r²SCAN DFPT electron–phonon coupling with its ground state, Boltzmann resistivity and Eliashberg equations (8 atoms, 432 k-points, 16-point q-mesh, 8,192-point fine k- and q-mesh): 30 min on 60 vCPUs (Intel Xeon).", "Together these used 30 vCPU-hours."]}}